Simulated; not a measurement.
{"formula": "Mn6O7F5", "space_group": "P1", "property": "refractive index and optical absorption", "method": {"name": "r²SCAN+U by independent particles, moved to HSE06's gap, without excitons, local fields, phonons or spin–orbit coupling", "program": "dft", "known_error": "We have no test on magnets, and in our tests on 54 other crystals with direct gaps over 1.2 eV, it missed the refractive index measured below the gap by 3% on average."}, "notes": ["The onsets share the error of HSE06's gap. In our tests on 44 magnetic insulators of 3d metals, HSE06 missed the measured gap, mostly an edge of absorption, by 0.7 eV on average, and was usually too wide.", "Coordinates of k are in the reciprocal axes of the conventional cell.", "The remaining notes are on the crystal's structure and ground state.", "In our tests on oxides, the gap in r²SCAN with a U missed measured ones by 0.5 eV on average, and was about as often too wide as too narrow.", "r²SCAN+U can choose the wrong magnetic order, or give one to a crystal that really has none."], "caution": "Some of these results are doubtful; see the notes after them.", "structure": {"cell": {"a": 4.691, "b": 5.556, "c": 7.595, "alpha": 83.97, "beta": 85.81, "gamma": 84.75}, "sites": [["Mn", "1a", 0, 0, 0], ["Mn", "1a", 0.0004, 0.6592, 0.352], ["Mn", "1a", 0.5036, 0.5034, 0.0156], ["Mn", "1a", 0.5356, 0.8453, 0.6894], ["Mn", "1a", 0.5449, 0.1863, 0.3419], ["Mn", "1a", 0.9811, 0.3467, 0.6824], ["O", "1a", 0.3176, 0.4631, 0.2481], ["O", "1a", 0.3254, 0.81, 0.9119], ["O", "1a", 0.7006, 0.8757, 0.4501], ["O", "1a", 0.7024, 0.2037, 0.1071], ["O", "1a", 0.7129, 0.5446, 0.7875], ["O", "1a", 0.8321, 0.0676, 0.7743], ["O", "1a", 0.83, 0.3829, 0.4677], ["F", "1a", 0.1746, 0.9505, 0.2374], ["F", "1a", 0.2013, 0.3141, 0.8904], ["F", "1a", 0.2034, 0.623, 0.598], ["F", "1a", 0.3138, 0.1483, 0.5782], ["F", "1a", 0.8154, 0.6955, 0.1126]], "relaxed_in": "r²SCAN+U (U = 1.7 eV on Mn)", "starting_structure": "a calculated one from the Materials Project"}, "values": {"refractive_index_at_long_wavelengths": 2.17, "electronic_permittivity": 4.69, "refractive_index_at_589_nm": 2.39, "refractive_index_at_589_nm_by_polarisation": {"at 30° from a": 2.18, "at 36° from b": 2.46, "at 27° from c": 2.53}, "birefringence_at_long_wavelengths": 0.287, "birefringence_at_589_nm": 0.345, "abbe_number": null, "onset_of_direct_absorption_at_1_per_μm_eV": 2.21, "onset_above_band_gap_eV": 0.16, "onset_of_direct_absorption_at_10_per_μm_eV": 2.93, "direct_absorption_at_589_nm_per_μm": 0, "efficiency_of_an_ideal_solar_cell_0.5_μm_thick_by_direct_absorption_percent": 16.9}, "ground_state": {"method": "r²SCAN+U", "program": "dft", "energy_above_hull_meV_per_atom": 44, "magnetic_order": "ferrimagnetic"}, "notes_on_the_results": {"notes": ["Every transition is moved up by 1.42 eV, which makes the least direct gap 2.17 eV, as in HSE06. The band gap in HSE06 is 2.05 eV, and without phonons nothing is absorbed between the two.", "The transition across r²SCAN+U's least direct gap, at the zone-boundary point k = (0.5, 0.5, 0.5), is weak: its Kane energy 2|p|²/m is 0.05 eV, as a mean over polarisations. The first transition at that point whose mean Kane energy is 1 eV or more lies 2.73 eV higher.", "Some polarisation reaches 1 per μm at 2.17 eV, and at 2.29 eV all of them do, a spread of 0.12 eV. The first polarisation lies nearly perpendicular to the ab plane and the last along a, 81° apart.", "Up to 9 eV, the mean ε₂, smoothed by 0.1 eV, has peaks of 3.0 at 4.0 eV and 5.0 at 6.1 eV.", "The mean index rises by 0.1034 from 656 to 486 nm, for an Abbe number of 13.5, which doesn't count, since the crystal absorbs at or near those wavelengths.", "Sunlight (AM1.5G) offers 13.5 mA/cm² above the band gap of 2.05 eV, of which a film 500 nm thick on a mirror, with no reflection at its front, absorbs 10.5 by direct transitions. With only the radiative loss of a perfect absorber with that gap, a film's efficiency would be 16.9%. That is as uncertain as the absorption near the edge.", "The shift exceeds the gap that it corrects, so the strength of the absorption near the edge is uncertain. Where that absorption is strong, the index is uncertain too, even at long wavelengths. In a magnet one shift for all transitions is crude, and those within an ion's own shell, which colour many such crystals, are missing.", "The remaining notes are on the crystal's structure and ground state.", "Another structure of this formula, one from the Materials Project in space group Cm, lies 18 meV per atom below the crystal."]}, "run_times": {"this_property": ["HSE06 single point with band energies (18 atoms, 40 k-points, bands at 6 k-points, spin-polarised): 2.1 min on 16 vCPUs (Intel Xeon).", "r²SCAN+U single point with independent-particle optics (18 atoms, 216 k-points, 108-point k-mesh for the optics, 168 bands, k·p interpolation between the k-points, spin-polarised): 13 min on 16 vCPUs (Intel Xeon).", "r²SCAN+U single point with independent-particle optics (18 atoms, 216 k-points, 1 k-point for the optics, 53 empty bands, spin-polarised): 4.0 min on 16 vCPUs (Intel Xeon).", "Together these used 5.0 vCPU-hours."]}}